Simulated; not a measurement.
{"formula": "Y5Co2Cu", "space_group": "I4/mcm", "property": "altermagnetism and spin splitting", "method": {"name": "r²SCAN", "program": "dft", "known_error": "Its classing of a given order agreed with a second analysis for all 137 antiferromagnets in our tests, so it is as sure as the calculated order and structure."}, "notes": ["The remaining notes are on the crystal's structure and ground state.", "r²SCAN puts the magnetic metals Cr, Fe and Co too low in energy beside many of their compounds, so one that has been made can seem unstable, most of all where that element is among its competing phases.", "r²SCAN can give a metal moments that are too large, or that the real one lacks, and can choose the wrong order."], "caution": "The crystal's structure or ground state is in some doubt; see the notes after the results.", "structure": {"cell": {"a": 7.291, "c": 14.166}, "sites": [["Y", "4c", 0, 0, 0], ["Y", "16l", 0.1736, 0.6736, 0.1411], ["Co", "8h", 0.3922, 0.8922, 0], ["Cu", "4a", 0, 0, 0.25]], "relaxed_in": "r²SCAN", "starting_structure": "a calculated one from the Alexandria database"}, "values": {"is_altermagnet": false, "largest_spin_moment_within_a_sphere_μB": 1.25, "best_other_order_less_best_altermagnet_meV_per_magnetic_atom": -32}, "ground_state": {"method": "r²SCAN", "program": "dft", "energy_above_hull_meV_per_atom": 54, "magnetic_order": "antiferromagnetic"}, "notes_on_the_results": {"notes": ["In the calculated order, spins are parallel out to 2.22 Å, and opposed in half of the Co–Co pairs at 4.19 Å and in all at 5.93 Å. The real crystal's pattern can be another.", "It isn't an altermagnet, since a translation takes one spin's atoms to the other's, which makes the two spins' bands the same at every k-point. Of the orders that were searched, the best altermagnet lies 32 meV per Co higher. That compares the best order of each sort on the structure and k-points of the search's rougher runs, and so leaves out what each gains by relaxing.", "The remaining notes are on the crystal's structure and ground state.", "In its magnetic order, a distortion strains the crystal by up to 0.4%, which is averaged out in the structure that is given."]}}